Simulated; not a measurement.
{"material": "amorphous SiO₂/largely crystalline HfO₂ with an oxide layer of U, at 10.9×10¹⁴ cations/cm²", "family": "thinner and thicker dipole layers between amorphous silica and largely crystalline hafnia", "design": {"dopant": "U", "codopant": null, "share": 50, "cations": 12}, "added_cations_1e14_per_cm2": {"U": 10.88}, "method": "Learned potentials made this structure. NEP89 quenched the two films, and PET-MAD relaxed them, and then, with every mass set to 25 u, melted the middle of the stack at 5000 K, held it at 3200 K for 4.5 ps, cooled it to 1400 K in 9 ps and then to 100 K, and relaxed it. r²SCAN at 500 eV (PAW, Γ point, dipole correction) then relaxed it for up to 12 steps, towards 0.12 eV/Å. Atoms tagged 0 stayed where the potentials put them, and those tagged 2 moved as one body. The undoped stacks' and crystalline oxides' values were calculated beforehand in the DFT code, with the same PAW files. A threshold shift is the vacuum step of a blank, which is the same stack with a layer of HfO₂, less this stack's. The blank's layer has as many cations as this one. What HSE06 adds to the blank is taken from a blank with eight. No cell was tested for whether bonds still join the silica to the hafnia.", "check_against_measurements": "At this dose the method failed its check. With La, Al and Y, mean shifts from the blank were 0.37 V off, where predicting no shift gives 0.29, though the three came out in the measured order. From the stack with no layer, which wasn't the check's zero, they were 0.20 V off. The measured values were interpolated or scaled from other doses, and the other elements and quantities are unchecked at this one. No measured shift was compared for U.", "limits": "There is no silicon channel, gate metal or fixed charge, and the layer was put at the interface by hand. The potentials have no explicit long-range electrostatics. PET-MAD's energies favour large dipoles more than r²SCAN's do, so it probably exaggerates differences between layers. The slab's free faces can set its gap. The melt's height is fixed by an assumed volume for each oxide, which the added thickness mostly repeats.", "note": "This is one small glass. Its step scatters from glass to glass by 0.6 to 1.2 V, depending on the layer, so only the mean of many is a prediction. A state's shares are as the DFT code divides it among the atoms, and another division would give other shares.", "zero_of_the_shifts": "The blank only adds HfO₂ to HfO₂, which should shift nothing, yet its vacuum step lies 0.41 ± 0.05 V from that of the stack with no layer, for an unknown cause. So the zero of these shifts is unsure by about that much, and those from the blank were mostly more negative than the measured ones. This layer's mean shift is negative from the blank and positive from the stack with no layer, so the calculation doesn't show which way it moves a threshold.", "threshold_shift_of_all_cells_V": {"mean": -0.301, "standard_error": 0.068, "cells": 117, "mean_from_the_stack_with_no_layer": 0.096}, "r2SCAN": {"vacuum_step_hafnia_less_silica_eV": -0.421, "slab_gap_eV": 1.617, "highest_filled_state_shares": {"Si": 0.0, "O": 0.73, "Hf": 0.0, "U": 0.26}, "lowest_empty_state_shares": {"Si": 0.0, "O": 0.13, "Hf": 0.01, "U": 0.87}, "threshold_shift_V": -0.319, "largest_force_left_eV_per_angstrom": 0.073, "dopants": {"U": {"effective_coordination_number": 4.33, "oxygen_bond_angstrom": 1.998, "share_of_its_oxygens_on_Si": 0.15, "share_of_its_oxygens_on_Hf": 0.4}}, "Si_O_Si_bridges": 43, "oxygens_on_one_Si": 10, "O_O_bonds": 0}, "structure_from_the_learned_potentials": {"cell_angstrom": [10.5, 10.5, 34.0], "elements": "Si O O Si Si Si Si O O Si Si O Si O O O O O O Si O O Si O O O O Si O Si O Si O O O O O O Si O O O Si O Si O Si Si O Si O Si Si O O Si O O O O O O O Si O Si O O O O O O O O O O Hf O O O O O O Hf Hf O Hf Hf Hf Hf O Hf O O Hf Hf Hf O O O O O O Hf Hf O O O O O O O Hf O O Hf O O O O O Hf O Hf O O O O O O O Hf O Hf O Hf Hf O O O Hf O Hf Hf O O O O O O O U O O O O U U O O O O O O O O U O U U O O O U O O U U O U U O O U O O O O O O O O", "tags": "111001111100101010001101100110101000101010111000011100101001101101110101111211211211111112111211211121221121112122111221211122121221121121112211111111111111111111111111111111111111111111111111", "positions_angstrom": [[1.295, 2.016, 14.293], [4.198, 4.448, 10.839], [3.231, 8.31, 11.747], [3.596, 3.694, 6.816], [5.059, 10.08, 8.636], [4.376, 4.368, 12.45], [8.657, 10.31, 13.769], [2.348, 5.001, 17.064], [3.305, 1.0, 19.163], [1.798, 7.652, 11.441], [6.963, 6.134, 8.403], [6.933, 4.547, 8.694], [9.82, 9.585, 11.095], [4.485, 0.013, 5.426], [3.134, 5.125, 13.083], [4.47, 0.942, 7.94], [4.317, 0.204, 12.323], [0.477, 1.61, 8.083], [4.698, 9.013, 7.488], [1.615, 8.083, 7.275], [5.018, 5.122, 16.332], [10.197, 5.752, 9.553], [4.222, 6.594, 6.769], [1.611, 7.386, 16.482], [8.11, 3.837, 10.862], [10.227, 4.294, 7.425], [6.672, 10.283, 8.802], [4.485, 9.271, 11.497], [6.089, 5.184, 19.178], [5.058, 1.201, 6.422], [5.752, 4.951, 12.955], [3.952, 9.093, 6.024], [9.987, 0.137, 9.895], [4.401, 7.62, 5.488], [2.312, 8.982, 6.066], [0.42, 6.954, 7.202], [1.17, 5.266, 14.623], [8.428, 6.353, 7.701], [4.317, 3.174, 9.838], [5.656, 6.439, 7.511], [0.672, 8.698, 10.991], [4.059, 3.789, 8.363], [3.43, 1.576, 12.106], [3.355, 2.017, 10.539], [7.272, 3.278, 9.62], [4.502, 2.638, 5.972], [7.608, 0.792, 7.903], [0.862, 3.185, 7.9], [8.03, 2.126, 8.775], [7.238, 7.749, 11.124], [9.688, 10.367, 12.504], [1.003, 5.087, 10.274], [9.959, 5.845, 7.941], [2.048, 3.235, 6.8], [8.457, 8.767, 10.843], [10.395, 0.1, 8.337], [6.825, 7.054, 9.714], [1.39, 3.783, 9.327], [3.802, 5.15, 6.168], [4.303, 9.745, 9.968], [9.241, 9.174, 14.767], [8.996, 0.065, 7.474], [0.829, 4.614, 11.841], [1.578, 4.27, 15.837], [0.916, 9.347, 8.076], [1.554, 5.441, 13.089], [5.827, 2.601, 9.998], [5.881, 8.501, 11.656], [6.688, 1.162, 6.587], [1.993, 6.403, 10.384], [2.917, 7.122, 7.684], [7.787, 6.631, 12.134], [1.42, 3.46, 23.885], [3.733, 8.97, 20.117], [0.793, 0.83, 24.127], [6.727, 0.288, 28.575], [0.04, 3.847, 22.199], [9.312, 3.056, 23.69], [8.657, 6.065, 26.934], [10.315, 5.89, 22.572], [10.49, 2.917, 14.102], [9.921, 4.024, 26.193], [6.36, 8.06, 19.37], [7.401, 3.385, 22.829], [2.026, 2.277, 19.99], [3.862, 2.409, 24.438], [2.542, 1.514, 23.11], [5.743, 5.953, 23.854], [0.095, 2.426, 25.225], [5.255, 5.865, 27.444], [9.222, 7.428, 24.732], [5.616, 2.311, 25.47], [5.18, 2.648, 17.613], [3.567, 9.456, 27.402], [6.922, 10.036, 23.631], [10.326, 5.984, 25.69], [7.594, 7.643, 26.228], [3.866, 5.003, 23.552], [0.929, 1.994, 21.765], [3.639, 6.115, 19.693], [6.639, 4.866, 28.418], [10.363, 9.422, 17.183], [0.359, 7.566, 26.698], [5.487, 9.907, 27.384], [2.861, 8.679, 23.38], [6.725, 8.185, 24.461], [7.401, 2.731, 26.485], [6.224, 6.138, 25.775], [0.809, 0.807, 15.22], [3.501, 7.69, 25.019], [1.979, 2.528, 26.319], [8.975, 9.959, 23.808], [2.731, 0.6, 26.147], [6.053, 7.935, 27.554], [0.108, 2.839, 19.392], [7.654, 4.726, 12.58], [3.337, 10.484, 24.393], [6.372, 0.32, 25.767], [4.613, 4.152, 26.421], [5.234, 6.614, 21.972], [3.5, 6.596, 27.946], [2.946, 4.117, 25.269], [3.621, 3.641, 19.462], [0.054, 10.268, 22.357], [8.536, 9.322, 26.846], [9.88, 0.856, 26.289], [2.126, 10.243, 22.094], [8.892, 2.452, 28.524], [8.837, 7.336, 18.395], [1.828, 5.691, 25.912], [4.447, 1.342, 26.971], [0.988, 6.811, 20.985], [10.221, 8.338, 21.613], [8.169, 0.981, 27.405], [2.553, 7.233, 22.027], [10.223, 9.37, 25.51], [8.293, 4.108, 27.619], [7.624, 5.638, 23.222], [0.946, 8.728, 23.954], [1.752, 4.682, 21.21], [2.45, 7.724, 26.702], [1.446, 9.655, 26.45], [8.706, 7.311, 22.695], [2.326, 9.618, 18.836], [2.028, 1.55, 12.901], [0.143, 4.147, 16.599], [4.329, 2.743, 12.858], [8.113, 6.409, 20.856], [10.452, 5.6, 19.407], [7.102, 10.176, 13.322], [6.571, 7.602, 16.693], [8.916, 3.132, 15.646], [5.164, 10.135, 17.876], [5.776, 3.891, 21.567], [1.229, 6.985, 12.798], [7.066, 2.575, 12.862], [5.445, 1.698, 19.09], [3.948, 4.701, 21.349], [0.893, 0.4, 19.478], [5.762, 0.556, 20.514], [9.233, 1.853, 17.092], [9.189, 0.694, 21.214], [1.283, 7.836, 19.212], [1.913, 9.184, 14.071], [4.984, 9.39, 22.666], [3.404, 2.543, 21.621], [0.327, 6.472, 17.587], [9.697, 6.993, 16.132], [5.542, 8.627, 20.89], [4.786, 9.11, 16.346], [7.423, 8.827, 22.003], [6.68, 1.576, 23.522], [8.351, 4.572, 17.684], [9.301, 1.304, 19.23], [2.302, 2.95, 15.232], [7.447, 2.432, 19.303], [8.097, 5.218, 19.398], [8.153, 8.655, 17.041], [8.75, 3.822, 21.272], [4.331, 5.543, 17.923], [6.206, 1.492, 14.101], [4.919, 0.672, 15.18], [4.019, 7.585, 17.591], [0.885, 9.258, 15.527], [2.621, 9.809, 16.886], [8.54, 4.598, 14.372], [6.876, 2.855, 15.564], [8.524, 1.235, 14.537], [8.211, 10.305, 18.763], [6.2, 3.968, 24.31], [4.485, 8.3, 14.792], [7.148, 9.994, 16.172]]}, "structure_after_r2SCAN": {"cell_angstrom": [10.5, 10.5, 34.0], "elements": "Si O O Si Si Si Si O O Si Si O Si O O O O O O Si O O Si O O O O Si O Si O Si O O O O O O Si O O O Si O Si O Si Si O Si O Si Si O O Si O O O O O O O Si O Si O O O O O O O O O O Hf O O O O O O Hf Hf O Hf Hf Hf Hf O Hf O O Hf Hf Hf O O O O O O Hf Hf O O O O O O O Hf O O Hf O O O O O Hf O Hf O O O O O O O Hf O Hf O Hf Hf O O O Hf O Hf Hf O O O O O O O U O O O O U U O O O O O O O O U O U U O O O U O O U U O U U O O U O O O O O O O O", "tags": "111001111100101010001101100110101000101010111000011100101001101101110101111211211211111112111211211121221121112122111221211122121221121121112211111111111111111111111111111111111111111111111111", "positions_angstrom": [[1.296, 1.714, 14.26], [4.205, 4.36, 10.872], [3.278, 8.198, 11.764], [3.596, 3.694, 6.816], [5.059, 10.08, 8.636], [4.384, 4.222, 12.475], [8.733, 10.055, 13.812], [2.44, 4.629, 17.062], [3.121, 0.522, 19.271], [1.836, 7.548, 11.509], [6.963, 6.134, 8.403], [6.933, 4.547, 8.694], [9.864, 9.484, 11.109], [4.485, 0.013, 5.426], [3.138, 4.963, 13.121], [4.47, 0.942, 7.94], [4.363, 0.098, 12.3], [0.477, 1.61, 8.083], [4.698, 9.013, 7.488], [1.615, 8.083, 7.275], [5.193, 4.79, 16.55], [10.194, 5.743, 9.562], [4.222, 6.594, 6.769], [1.598, 6.997, 16.659], [8.049, 3.777, 10.912], [10.227, 4.294, 7.425], [6.672, 10.283, 8.802], [4.522, 9.158, 11.476], [6.097, 4.52, 19.318], [5.058, 1.201, 6.422], [5.764, 4.767, 13.015], [3.952, 9.093, 6.024], [10.005, 0.05, 9.911], [4.401, 7.62, 5.488], [2.312, 8.982, 6.066], [0.42, 6.954, 7.202], [1.167, 4.99, 14.639], [8.428, 6.353, 7.701], [4.313, 3.125, 9.821], [5.656, 6.439, 7.511], [0.726, 8.606, 11.049], [4.059, 3.789, 8.363], [3.447, 1.453, 12.064], [3.369, 1.937, 10.51], [7.254, 3.269, 9.615], [4.502, 2.638, 5.972], [7.608, 0.792, 7.903], [0.862, 3.185, 7.9], [8.03, 2.126, 8.775], [7.274, 7.634, 11.165], [9.757, 10.22, 12.55], [0.977, 5.046, 10.293], [9.959, 5.845, 7.941], [2.048, 3.235, 6.8], [8.52, 8.627, 10.894], [10.395, 0.1, 8.337], [6.843, 7.008, 9.738], [1.39, 3.783, 9.327], [3.802, 5.15, 6.168], [4.321, 9.663, 9.961], [9.339, 8.873, 14.756], [8.996, 0.065, 7.474], [0.791, 4.544, 11.856], [1.605, 3.973, 15.839], [0.916, 9.347, 8.076], [1.562, 5.289, 13.124], [5.822, 2.56, 9.965], [5.914, 8.401, 11.663], [6.688, 1.162, 6.587], [2.008, 6.314, 10.445], [2.917, 7.122, 7.684], [7.771, 6.488, 12.183], [1.147, 2.929, 24.063], [3.539, 8.541, 20.138], [0.487, 0.311, 24.281], [6.444, -0.247, 28.751], [-0.202, 3.328, 22.362], [9.055, 2.551, 23.838], [8.374, 5.529, 27.111], [10.1, 5.383, 22.71], [10.455, 2.583, 14.16], [9.638, 3.489, 26.37], [6.013, 7.283, 19.578], [7.156, 2.856, 22.977], [1.836, 1.785, 20.149], [3.578, 1.863, 24.629], [2.257, 0.99, 23.28], [5.494, 5.406, 24.059], [-0.179, 1.896, 25.412], [4.971, 5.33, 27.62], [8.932, 6.874, 24.906], [5.339, 1.784, 25.647], [5.05, 2.164, 17.798], [3.284, 8.921, 27.579], [6.618, 9.485, 23.799], [10.035, 5.452, 25.884], [7.31, 7.108, 26.405], [3.625, 4.454, 23.723], [0.68, 1.488, 21.912], [3.549, 5.656, 19.784], [6.356, 4.331, 28.595], [10.46, 9.003, 17.169], [0.076, 7.03, 26.875], [5.204, 9.372, 27.56], [2.562, 8.164, 23.579], [6.408, 7.651, 24.654], [7.118, 2.196, 26.661], [5.985, 5.567, 25.966], [0.914, 0.399, 15.102], [3.232, 7.146, 25.192], [1.696, 1.992, 26.496], [8.679, 9.375, 23.931], [2.448, 0.064, 26.323], [5.769, 7.4, 27.731], [-0.059, 2.4, 19.57], [7.66, 4.586, 12.673], [3.046, 9.948, 24.564], [6.089, -0.215, 25.944], [4.33, 3.616, 26.598], [4.984, 5.943, 22.098], [3.217, 6.061, 28.123], [2.66, 3.584, 25.45], [3.448, 3.129, 19.667], [-0.237, 9.758, 22.512], [8.252, 8.787, 27.022], [9.596, 0.321, 26.466], [1.832, 9.717, 22.267], [8.608, 1.916, 28.7], [8.909, 6.847, 18.457], [1.544, 5.155, 26.088], [4.164, 0.807, 27.147], [0.78, 6.335, 21.139], [9.999, 7.83, 21.762], [7.886, 0.445, 27.581], [2.375, 6.792, 22.12], [9.938, 8.836, 25.702], [8.01, 3.572, 27.796], [7.347, 5.134, 23.323], [0.658, 8.174, 24.144], [1.588, 4.204, 21.412], [2.167, 7.188, 26.878], [1.162, 9.119, 26.627], [8.494, 6.795, 22.853], [2.15, 9.167, 18.864], [2.036, 1.364, 12.836], [0.18, 3.848, 16.639], [4.342, 2.591, 12.861], [8.03, 5.965, 20.956], [10.38, 5.107, 19.542], [7.188, 9.95, 13.321], [6.673, 7.256, 16.894], [8.895, 2.81, 15.721], [5.213, 9.77, 18.001], [5.52, 3.247, 21.694], [1.292, 6.868, 12.89], [7.117, 2.356, 12.927], [5.262, 1.221, 19.29], [3.74, 4.177, 21.512], [0.723, -0.042, 19.531], [5.582, 0.009, 20.663], [9.278, 1.52, 17.166], [8.986, 0.122, 21.248], [1.151, 7.368, 19.347], [2.313, 8.889, 14.235], [4.68, 8.816, 22.799], [3.147, 1.995, 21.802], [0.291, 6.049, 17.701], [9.666, 6.608, 16.152], [5.237, 8.017, 21.045], [4.91, 8.783, 16.426], [7.11, 8.236, 22.158], [6.451, 1.034, 23.692], [8.359, 4.169, 17.761], [9.196, 0.808, 19.277], [2.287, 2.643, 15.208], [7.36, 1.794, 19.334], [8.073, 4.793, 19.494], [8.308, 8.248, 16.916], [8.514, 3.328, 21.413], [4.37, 5.204, 18.064], [6.212, 1.227, 14.082], [4.982, 0.346, 15.153], [4.037, 7.173, 17.571], [1.066, 8.872, 15.509], [2.655, 9.415, 16.944], [8.524, 4.323, 14.476], [6.857, 2.533, 15.619], [8.535, 0.923, 14.665], [8.282, 9.704, 18.662], [5.952, 3.435, 24.46], [4.803, 7.935, 14.874], [7.14, 9.556, 16.145]]}, "run_times": ["melt and quench of 2 cells with the learned potential PET-MAD, 64 runs (192 atoms): 3,184 to 7,906 s each on 4 vCPUs (AMD EPYC, Intel Xeon).", "r²SCAN relaxation, 128 runs (192 atoms): 1,016 to 10,690 s each on 16 vCPUs (AMD EPYC, Intel Xeon).", "HSE06 single point, 4 runs (192 atoms): 844 to 1,442 s each on 16 vCPUs (AMD EPYC)."]}